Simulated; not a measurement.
{"formula": "GdV6Sn6", "space_group": "P6/mmm", "property": "relaxed structure and formation energy", "method": {"name": "r²SCAN", "program": "dft", "known_error": "On magnetic metals in our tests, it missed measured formation enthalpies by 0.08 eV per atom and volumes by 2% on average. Its competing phases and elements may have used one too. Put on one zero, their energies agreed within 0.13 meV per atom in nine of ten, but about one magnetic run in fifty ended in another state."}, "notes": ["A learned potential took the relaxation's first steps, and DFT finished it. No distortion of lower symmetry was looked for, except any that an order of spins or orbitals brings, so the crystal may be unstable against one.", "The values with spin–orbit coupling rest on a further run, with no atom moved and the spins started along c. All the others leave it out.", "The hull is built from a list of measured and predicted phases of these elements, in the same method. Most of those were relaxed by a learned potential and then loosely by DFT, which in a few left the potential's cell as it was.", "In our tests the cohesive energies of 22 transition metals missed by 0.4 eV per atom on average, and a compound carries its elements' errors in proportion.", "The states at the Fermi level are averaged over about 0.1 eV.", "A label such as Sn1 counts that element's sites, in the structure's order.", "Our list of phases has no other structure of this formula, so none was compared.", "r²SCAN puts grey tin, the reference for Sn, about 0.1 eV per atom too far below white tin, the metal (against the real difference in Mehl et al., arXiv:2010.07168). So a metal's formation energy can be about 0.1 eV too high for each Sn atom, as our fit to measured intermetallics also finds, with a wide scatter. That changes its energy above the hull only where elemental Sn is a competing phase.", "r²SCAN can give a metal moments that are too large, or that the real one lacks, and can choose the wrong order.", "r²SCAN's large moments on V made several metals' volumes over 5% too large in our tests."], "caution": "Some of these results are doubtful; see the notes after them.", "values": {"formation_energy_eV_per_atom": -0.275, "energy_above_hull_meV_per_atom": 0, "cohesive_energy_eV_per_atom": 4.25, "band_gap_eV": 0.0, "states_at_fermi_level_per_eV_per_atom": 0.45, "unenhanced_sommerfeld_coefficient_mJ_per_K2_per_mol_of_atoms": 1.06, "density_g_per_cm3": 7.83, "volume_Å3_per_atom": 19.17, "magnetic_order": "ferrimagnetic", "kind_of_order_is_decided_in_this_method": true, "net_moment_μB_per_formula_unit": 4.88, "formation_energy_with_spin_orbit_eV_per_atom": -0.275, "band_gap_with_spin_orbit_eV": 0.0, "states_at_fermi_level_with_spin_orbit_per_eV_per_atom": 0.44, "dimensions_of_bonding": 3, "is_polar": false, "nearest_neighbours_Å": {"V–V": 2.79, "V–Sn": 2.8, "Gd–Sn": 3.1}, "neighbours": {"Gd": "8 Sn (2 at 3.10 and 6 at 3.22 Å) and 12 V at 3.61 Å", "V": "4 V at 2.79 Å, 6 Sn (2 at 2.80, 2 at 2.83 and 2 at 2.90 Å) and 2 Gd at 3.61 Å [distorted icosahedron]", "Sn1": "6 V at 2.80 Å, 3 Gd at 3.22 Å and 3 Sn at 3.22 Å", "Sn2": "6 V at 2.83 Å and 9 Sn (3 at 3.22 and 6 at 3.56 Å)", "Sn3": "6 V at 2.90 Å, 7 Sn (1 at 3.04 and 6 at 3.56 Å) and 1 Gd at 3.10 Å"}, "lowest_mixture_of_other_formulas": [{"formula": "V2Sn", "space_group": "I4/mmm", "share_of_atoms": 0.692, "formation_energy_eV_per_atom": -0.17, "structure_is_from": "OQMD"}, {"formula": "Gd2Sn5", "space_group": "Pmmn", "share_of_atoms": 0.269, "formation_energy_eV_per_atom": -0.533, "structure_is_by_analogy": true}, {"formula": "Sn", "share_of_atoms": 0.038}], "energy_above_that_mixture_meV_per_atom": -14}, "measured": ["Measured: saturation moment per atom 0.5385 μB (MgFe6Ge6-type hexagonal, single crystal, in a saturating field, 2 K, isothermal magnetisation)."], "structure": {"cell": {"a": 5.578, "c": 9.249}, "sites": [["Gd", "1a", 0, 0, 0], ["V", "6i", 0.5, 0, 0.2479], ["Sn", "2c", "1/3", "2/3", 0], ["Sn", "2d", "1/3", "2/3", 0.5], ["Sn", "2e", 0, 0, 0.3356]], "relaxed_in": "r²SCAN", "before_relaxation": {"source": "a calculated one from the Open Quantum Materials Database", "space_group": "P6/mmm", "cell": {"a": 5.498, "c": 9.233}, "sites": [["Gd", "1a", 0, 0, 0], ["V", "6i", 0.5, 0, 0.2488], ["Sn", "2c", "1/3", "2/3", 0], ["Sn", "2d", "1/3", "2/3", 0.5], ["Sn", "2e", 0, 0, 0.3323]]}}, "notes_on_the_results": {"notes": ["The formation energy is relative to ferromagnetic hcp Gd, bcc V and grey Sn.", "The relaxed crystal is itself among the listed phases, one built by analogy with a form of YV₆Sn₆.", "In its magnetic order, a distortion strains the crystal by up to 0.6%, which is averaged out in the structure that is given."]}, "run_times": {"relaxation_and_ground_state": ["r²SCAN single point, 8 runs (13 atoms, spin-polarised): from 14 s (75 k-points) to 36 s (196 k-points, light settings) on 4 vCPUs (AMD EPYC), summing to 3.2 min.", "r²SCAN single point, 12 runs (spin-polarised): from 17 s (26 atoms, 98 k-points, light settings) to 61 s (26 atoms, 96 k-points, light settings) on 16 vCPUs (AMD EPYC), summing to 6.7 min.", "r²SCAN relaxation, 6 runs (spin-polarised): from 15 s (13 atoms, 196 k-points, 5 steps) to 92 s (26 atoms, 80 k-points, 6 steps) on 16 vCPUs (AMD EPYC), summing to 4.6 min.", "r²SCAN single point (13 atoms, 196 k-points, spin-polarised, light settings): 4.7 min on 16 vCPUs (AMD EPYC).", "r²SCAN single point (13 atoms, 48 k-points, spin-polarised): 80 s on 4 vCPUs (AMD EPYC).", "r²SCAN single point with band energies (13 atoms, 360 k-points, bands at 154 k-points, spin-polarised): 56 s on 16 vCPUs (AMD EPYC).", "r²SCAN single point with density of states (13 atoms, 90 k-points, 720-point k-mesh for the density of states, spin-polarised): 23 s on 16 vCPUs (AMD EPYC).", "r²SCAN+SOC single point with density of states (13 atoms, 90 k-points, 720-point k-mesh for the density of states): 7.8 min on 16 vCPUs (AMD EPYC).", "Together these used 7.0 vCPU-hours."]}}